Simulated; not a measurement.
{"series": "MoO(OH)Br2*, on the clean faces of conductors", "what_changes": "the face", "about": "These values are gathered from the members' own records, and the series may have further members that aren't given here. A pair of members is compared in the methods that have both. The methods disagree on it if two put it in opposite orders, each by more than any stated margin, and it's otherwise too close to tell if one is within that margin. Signs are counted likewise. A percentage is null where the mean size is within the margin. Agreement between methods doesn't show that they're right.", "quantities": [{"quantity": "the energy of Mo(solid) + 2 HBr(g) + 2 H2O(g) → MoO(OH)Br2* + 2.5 H2(g), in eV", "methods_and_checks": ["Plane-wave PAW DFT. rev-vdW-DF2 made the structures and vibrations, from starts that learned potentials proposed, and r²SCAN+rVV10, optB88-vdW and RPBE are single points on those structures. optB88-vdW is close kin to rev-vdW-DF2, so their agreement shows little, and RPBE has no dispersion, so it binds large fragments too weakly. A star marks what is adsorbed. Each fragment is alone in its cell on a clean face, where a film that grows is crowded and rough. Energies are electronic, with no zero-point energy unless they say so. Against 9 binding energies of H, O and small molecules on Ru, Rh and Ir, derived from measurements, the mean absolute error was 0.33 eV (29% of the mean size) in rev-vdW-DF2, 0.49 (43%) in r²SCAN+rVV10, 0.33 (29%) in optB88-vdW and 0.29 (25%) in RPBE. In rev-vdW-DF2, all of them were too strong. RPBE's error is mostly that of NH₃ and two alkanes, which it binds too weakly or not at all. In rev-vdW-DF2, 7 differences between them of over 0.2 eV (0.61 on average) were 25% off, and 100% had the right sign. So rev-vdW-DF2 missed our pass mark (0.2 eV and 25%, with differences under 50% off and 85% right in sign). Trends between faces are barely tested. No measured case had a halogen, a precursor or a large ligand, or was on Mo or a compound. In all 26 whole reactions that were checked against tabulated enthalpies (of metal halides, carbonyls and RuO₄), all four methods put the way from the gaseous precursor to the film too far uphill, by a mean 1.6 to 1.9 eV a molecule (47% to 57% of the mean size). Their spread doesn't show this error, and how it's shared among the steps is unknown."], "members": [{"member": "Mo₃Si(110)", "rev-vdW-DF2": -4.03, "r²SCAN+rVV10": -4.19, "optB88-vdW": -4.29, "RPBE": -2.28}, {"member": "Mo₅Si₃(110)", "note": "In DFT 1 of its 4 starts didn't stay whole, and the lowest of those became MoOBr2* + OH*, so this minimum may be a high and short-lived one, whose energy is no guide to how strongly the face binds it.", "rev-vdW-DF2": -4.21, "r²SCAN+rVV10": -4.51, "optB88-vdW": -4.46, "RPBE": -2.61}, {"member": "hexagonal MoSi₂(10-11)", "rev-vdW-DF2": -3.78, "r²SCAN+rVV10": -4.14, "optB88-vdW": -4.15, "RPBE": -2.21}, {"member": "tetragonal MoSi₂(110)", "rev-vdW-DF2": -4.85, "r²SCAN+rVV10": -4.97, "optB88-vdW": -5.14, "RPBE": -3.14}, {"member": "tetragonal MoSi₂(112)", "rev-vdW-DF2": -4.06, "r²SCAN+rVV10": -4.46, "optB88-vdW": -4.34, "RPBE": -2.55}, {"member": "β-Mo₂N(001)", "rev-vdW-DF2": -5.83, "r²SCAN+rVV10": -6.3, "optB88-vdW": -6.15, "RPBE": -4.03}], "agreement": {"margin": 0.05, "all methods but RPBE": {"on_each_member's_sign": {"agree": 6, "disagree": 0}, "on_each_pair's_order": {"agree": 12, "disagree": 0, "too_close_to_tell": 3}}, "all methods": {"on_each_member's_sign": {"agree": 6, "disagree": 0}, "on_each_pair's_order": {"agree": 12, "disagree": 0, "too_close_to_tell": 3}}, "r²SCAN+rVV10 against rev-vdW-DF2": {"on_each_member's_sign": {"agree": 6, "disagree": 0}, "on_each_pair's_order": {"agree": 12, "disagree": 0, "too_close_to_tell": 3}, "mean_difference": -0.302, "mean_absolute_difference_as_percent_of_the_mean_size": 6.8, "mean_absolute_difference_in_changes_between_members_as_percent_of_their_mean_size": 19.7}, "optB88-vdW against rev-vdW-DF2": {"on_each_member's_sign": {"agree": 6, "disagree": 0}, "on_each_pair's_order": {"agree": 14, "disagree": 0, "too_close_to_tell": 1}, "mean_difference": -0.295, "mean_absolute_difference_as_percent_of_the_mean_size": 6.6, "mean_absolute_difference_in_changes_between_members_as_percent_of_their_mean_size": 6.1}, "RPBE against rev-vdW-DF2": {"on_each_member's_sign": {"agree": 6, "disagree": 0}, "on_each_pair's_order": {"agree": 14, "disagree": 0, "too_close_to_tell": 1}, "mean_difference": 1.66, "mean_absolute_difference_as_percent_of_the_mean_size": 37.1, "mean_absolute_difference_in_changes_between_members_as_percent_of_their_mean_size": 16.3}}}]}